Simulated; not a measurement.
{"formula": "Zr4NbC5", "space_group": "I4/mmm", "property": "optical response and colour of a metal", "method": {"name": "r²SCAN", "program": "dft", "known_error": "In our tests on 21 metals, its reflectance near 633 nm missed the measured one by 4 percentage points in the median, but by 19 to 28 in copper, TiN and AuAl₂, and in an earlier test by 38 in VN."}, "notes": ["The spectrum is that of independent particles, without local fields or spin–orbit coupling. The free electrons' damping isn't calculated, but taken as 0.1 eV. The transitions between bands are smeared by 0.1 eV, and their lifetimes, which would smooth peaks and dips, are left out.", "A reflectance is a flat surface's at normal incidence, and the colour is that of its mirror reflection in daylight. They and ε are means over polarisations. The film is free-standing and has that mean ε, and the sunlight is AM1.5G. The sphere is far smaller than the wavelength, and a value for a range is a mean over photon energy. The dip is the lowest clear local minimum from 390 to 750 nm, and its place is only rough.", "The lowest plasmon is taken as the first energy at which ε₁ rises through zero with an ε₂ under 2, or under 5 if that zero is sharp. The strongest peak of energy loss can lie far higher. Over 8 eV ε₁ often grazes zero, so the plasmon can be many eV wide, and another zero could have counted. Its energy hasn't been tested against measurement."], "values": {"unscreened_plasma_energy_of_free_electrons_eV": 4.35, "least_unscreened_plasma_energy_over_polarisations_eV": 4.26, "polarisation_of_plasmon_and_onset": "none, as they are those of the mean ε", "lowest_plasmon_eV": 16.41, "interband_onset_eV": null, "reflectance_percent": {"450 nm": 40, "550 nm": 44, "633 nm": 44, "650 nm": 44}, "permittivity_at_633_nm": {"ε1": 7.1, "ε2": 15}, "dip_in_reflectance": {"wavelength_nm": 400, "reflectance_percent": 39}, "interband_ε2": {"0.5 eV": 11, "0.75 eV": 12, "1 eV": 12, "1.25 eV": 12, "1.5 eV": 14, "2 eV": 15, "3 eV": 12, "5 eV": 10}, "colour_CIELAB": {"L*": 72, "a*": -1, "b*": 4, "C*": 4}, "sunlight_absorbed_by_an_opaque_piece_percent": 53, "daylight_through_a_10_nm_film_percent": 30, "width_of_hyperbolic_range_eV": 0.0, "absorption_of_a_small_sphere_in_water_um2_per_um3": {"400 to 700 nm": 13, "700 to 1350 nm": 7.3}, "mean_interband_ε2_from_800_to_2500_nm": 12}, "structure": {"cell": {"a": 3.3, "c": 23.276}, "sites": [["Zr", "4e", 0, 0, 0.1995], ["Zr", "4e", 0, 0, 0.4015], ["Nb", "2a", 0, 0, 0], ["C", "2b", 0, 0, 0.5], ["C", "4e", 0, 0, 0.0963], ["C", "4e", 0, 0, 0.3007]], "relaxed_in": "r²SCAN", "starting_structure": "a calculated one, made by putting other elements into a structure from the Materials Project or the Crystallography Open Database and relaxing it with the learned potential PET-OMat"}, "ground_state": {"method": "r²SCAN", "program": "dft", "energy_above_hull_meV_per_atom": 17, "magnetic_order": "none"}, "notes_on_the_results": {"notes": ["The free electrons' plasma energy is 4.35 eV (4.3 across c and 4.5 along c). The mean ε₁ first rises through zero at 1.05 eV, but with an ε₂ of 14 that is too damped to count as a plasmon. The lowest zero that is sharp, or has little loss, is the plasmon at 16.41 eV.", "Up to 8 eV, the mean ε₂ of the transitions between bands has a local peak of 15 at 1.8 eV. It is already over 1 at 0.3 eV, the lowest energy that is looked at, so no onset is given. A clear window, in which it stays under 1 just above the plasmon, is looked for only where the plasmon lies under 5 eV.", "Between 0.5 and 5 eV, a small sphere of it in water absorbs with its most prominent peak at 1.07 eV, where its cross-section for each volume is 7.9 μm² per μm³ and ε is 1.0 + 10i for the polarisation that absorbs most. By 5 eV that cross-section has risen further, to 43. The sphere's plasmon needs ε₁ near −3.5 and a small ε₂.", "From 7.48 eV to 8 eV, the highest that is looked at, ε₁ is negative for one polarisation and positive for another, and that is the widest of several such stretches. But to count as hyperbolic it has to be larger in size than ε₂ in both, and no such range is 0.05 eV wide. Within that stretch it comes nearest at 7.80 eV, where ε is −0.35 + 7.1i across c and 0.39 + 7.5i along c."]}, "run_times": {"this_property": ["r²SCAN single point with independent-particle optics (10 atoms, 484 k-points, 66 empty bands): 18 min on 4 vCPUs (AMD EPYC)."]}}